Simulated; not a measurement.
{"formula": "Cr3CAs", "space_group": "Cmcm", "property": "magnetic moments under pressure", "method": {"name": "r²SCAN, from cells of slightly less and more volume with the shape and atoms relaxed, at 0 K", "program": "dft", "known_error": "In our tests of r²SCAN on three strongly magnetic metals, the net moment's fall with pressure was within 12% of the measured one in two of them, but three times too small in YFe₂, and in 29 crystals whose d ln m/d ln V was 1 or more, another meta-GGA found no magnetic order in half, and typically differed by a factor of two in the rest."}, "notes": ["r²SCAN can give V, Cr or Mn moments that are too large, or that the real metal lacks, and may then make it far too soft. In one test, on ten metals in which a third or more of the atoms were of those elements and had at least 1 μB, three bulk moduli were 24 to 43% below the measured ones, and the rest within 18%.", "The remaining notes are on the crystal's structure and ground state.", "r²SCAN puts the magnetic metals Cr, Fe and Co too low in energy beside many of their compounds, so one that has been made can seem unstable, most of all where that element is among its competing phases.", "r²SCAN can give a metal moments that are too large, or that the real one lacks, and can choose the wrong order.", "r²SCAN's large moments on Cr made several metals' volumes over 5% too large in our tests."], "caution": "The crystal's structure or ground state is in some doubt; see the notes after the results.", "values": {"log_moment_slope_with_log_volume": 1.53, "hydrostatic_bulk_modulus_GPa": 107}, "structure": {"cell": {"a": 3.228, "b": 10.407, "c": 7.49}, "sites": [["Cr", "4c", 0, 0.0579, 0.25], ["Cr", "8f", 0, 0.3804, 0.0621], ["C", "4a", 0, 0, 0], ["As", "4c", 0, 0.7413, 0.25]], "relaxed_in": "r²SCAN", "starting_structure": "a calculated one from the Materials Project"}, "ground_state": {"method": "r²SCAN", "program": "dft", "energy_above_hull_meV_per_atom": 57, "magnetic_order": "ferrimagnetic"}, "notes_on_the_results": {"notes": ["With 2% less and more volume (steps of 0.02 in ln V), and the shape and atoms relaxed, in the same magnetic order, the pressure changes by +2.17 and −2.10 GPa, which is a bulk modulus of 107 GPa. Each 1% of volume changes a by 0.25%, b by 0.49% and c by 0.26%.", "The integral of the spin density's size, which is 1.73 μB per atom, changes by −3.24% when squeezed and by +2.88% when stretched, so d ln m/d ln V is 1.53. The net moment changes by −0.027 and +0.011 μB per formula unit.", "The remaining notes are on the crystal's structure and ground state.", "In its magnetic order, a distortion shifts atoms by up to 0.03 Å, which is averaged out in the structure that is given."]}, "run_times": {"this_property": ["r²SCAN relaxation in a fixed cell, 6 runs (10 atoms, 750 k-points, spin-polarised): from 37 s (2 steps) to 75 s (5 steps) on 16 vCPUs (AMD EPYC), summing to 5.9 min."]}}